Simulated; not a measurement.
{"formula": "CoZrBr6", "space_group": "C2/c", "property": "effective masses", "method": {"name": "r²SCAN+U+rVV10 without spin–orbit coupling or phonons, as the bare bands' conductivity masses, averaged over each edge's carriers at 300 K", "program": "The DFT code and BoltzTraP2 26.3.1"}, "notes": ["The layers lie in the ab plane.", "A carrier's mass is the harmonic mean over directions.", "The distance to the next band is the least at one k-point, among the states within 0.1 eV of the edge.", "The moments are held in their order, which a real crystal may have lost at 300 K. Another order, even of nearly the same energy, can halve or double a heavy mass.", "Values are capped at 50 mₑ. A heavier mass is only rough, and the interpolation's noise can make it far too light.", "These masses can depend strongly on the U, and with the same U two codes differed by a quarter in one of our tests. Real carriers in such a crystal may hop as small polarons, which are left out.", "Coordinates of k are in the reciprocal axes of the conventional cell.", "The remaining notes are on the crystal's structure and ground state.", "The crystal's structure is within 0.1 Å of space group P-31c.", "In our tests on five chlorides and bromides, the gap in r²SCAN with a U was up to 1.5 eV too narrow.", "r²SCAN+U+rVV10 can choose the wrong magnetic order, or give one to a crystal that really has none.", "With a U, an order of the d orbitals can distort a crystal far more than it really does."], "caution": "Some of these results are doubtful; see the notes after them.", "values": {"electron_mass_mₑ": 8.3, "electron_masses_by_direction_mₑ": {"along b": 3.8, "along a": 11, "along c": "over 50"}, "electron_mass_within_layers_mₑ": 5.6, "electron_density_of_states_mass_mₑ": 7.7, "effective_density_of_conduction_states_at_300_K_per_cm3": 5.3e+20, "conduction_bottom_at": "zone-boundary point k = (0, 1, 0.5)", "distance_to_the_next_conduction_band_of_its_spin_eV": 0.15, "hole_mass_mₑ": 3.9, "hole_masses_by_direction_mₑ": {"along a": 2.6, "along b": 3.1, "along c": 17}, "hole_mass_within_layers_mₑ": 2.8, "hole_density_of_states_mass_mₑ": 11, "effective_density_of_valence_states_at_300_K_per_cm3": 8.9e+20, "valence_top_at": "near k = (0.14, 0.39, 0.15)", "distance_to_the_next_valence_band_of_its_spin_eV": 0.0}, "structure": {"cell": {"a": 6.543, "b": 11.38, "c": 12.472, "beta": 90.32}, "sites": [["Co", "4e", 0, 0.0014, 0.25], ["Zr", "4e", 0, 0.3335, 0.25], ["Br", "8f", 0.1494, 0.1659, 0.3725], ["Br", "8f", 0.1716, 0.1582, 0.8705], ["Br", "8f", 0.1775, 0.4938, 0.3713]], "relaxed_in": "r²SCAN+U+rVV10 (U = 2.3 eV on Co)", "starting_structure": "a calculated one, made by putting other elements into a structure from the Materials Project or the Crystallography Open Database and relaxing it with the learned potential PET-OMat"}, "ground_state": {"method": "r²SCAN+U+rVV10", "program": "dft", "energy_above_hull_meV_per_atom": 3, "magnetic_order": "antiferromagnetic"}, "notes_on_the_results": {"notes": ["Electrons, whose edge lies at the zone-boundary point k = (0, 1, 0.5): 3.80 mₑ along b, 10.6 along a and 200 along c, with a harmonic mean of 8.28. Within the layers the mass runs from 3.80 mₑ along b to 10.6 along a, with a harmonic mean of 5.60. Their density-of-states mass, with all bands and valleys, is 7.67 mₑ. At the edge's own wavevector, the next band of its spin lies 0.24 eV higher. Among the states within 0.1 eV of the edge, that vertical distance falls to about 0.15 eV.", "HSE06 puts the conduction bottom near k = (0.17, 1, −0.5), so the electrons' masses may differ from these.", "The remaining notes are on the crystal's structure and ground state.", "The crystal's relaxation began in space group P-31c with 16 atoms in the primitive cell, and didn't keep that symmetry."], "on_the_method": {"known_error": "We have no test on magnets or on bands as narrow as its electrons' and holes', whose masses depend strongly on the functional and the U, and whose real carriers often hop as small polarons."}}, "run_times": {"this_property": ["r²SCAN+U+rVV10 single point with band energies, 7 runs (16 atoms, 108 k-points, spin-polarised): from 32 s (bands at 2 k-points) to 2.7 min (bands at 320 k-points) on 16 vCPUs (Intel Xeon), summing to 11 min.", "BoltzTraP2, band interpolation and Boltzmann transport (16 atoms, 28 bands, 613 irreducible k-points): 35 s on 4 vCPUs (AMD EPYC).", "Together these used 2.9 vCPU-hours."]}}